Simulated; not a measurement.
{"formula": "Cr2HfS4", "space_group": "C2/m", "property": "Bader charges", "method": {"name": "r²SCAN, with Bader's analysis of the density", "program": "our DFT code", "known_error": "In our tests on over 100 crystals, our DFT code's and VASP's mean charges of an element differed by 0.01 e in the median, and by about 0.3 e at most, in perchlorates, where our DFT code's match a calculation with all the electrons."}, "notes": ["Sites are numbered by element in the order of the structure's list, and are given only where an element's atoms differ by 0.05 e or more.", "A Bader charge is not an oxidation state: in a salt it's usually smaller, and in an alloy it also counts how the atoms share the space.", "Our own script averages the atoms' charges, and gives any maximum of the density on a bond between two like atoms of a non-metal or metalloid to those atoms.", "Electrons between the atoms, as in an electride, count as an atom's unless the density has a maximum there.", "The values leave out spin–orbit coupling.", "The remaining notes are on the crystal's structure and ground state.", "Without a U, r²SCAN can turn an insulating sulfide or selenide with moments into a metal, as r²SCAN did GaV₄S₈ in our tests, though most such metals had no gap in HSE06 either.", "r²SCAN can give a metal moments that are too large, or that the real one lacks, and can choose the wrong order.", "r²SCAN puts the magnetic metals Cr, Fe and Co too low in energy beside many of their compounds, so this crystal's energy above the hull may be too high."], "values": {"mean_charges_e": {"Cr": 1.29, "Hf": 2.0, "S": -1.15}, "charges_of_unlike_sites_e": {"S1": -1.07, "S2": -1.22}, "mean_basin_volumes_Å3": {"Cr": 10.4, "Hf": 12.9, "S": 23.8}}, "structure": {"cell": {"a": 13.25, "b": 3.528, "c": 6.221, "beta": 117.56}, "sites": [["Cr", "4i", 0.263, 0, 0.279], ["Hf", "2a", 0, 0, 0], ["S", "4i", 0.1294, 0, 0.452], ["S", "4i", 0.3646, 0, 0.0258]], "relaxed_in": "r²SCAN", "starting_structure": "a guess, made by putting other elements into another crystal's structure, and relaxing or resizing it with learned potentials"}, "ground_state": {"method": "r²SCAN", "program": "our DFT code", "energy_above_hull_meV_per_atom": 63, "magnetic_order": "ferromagnetic"}, "run_times": {"this_property": ["Our DFT code, r²SCAN single point with Bader charges (7 atoms, 768 k-points, spin-polarised): 48 s on 16 vCPUs (Intel Xeon)."]}}